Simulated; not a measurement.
{"formula": "Rb2K3OsO6", "space_group": "C2/m", "property": "Bader charges", "method": {"name": "r²SCAN, with Bader's analysis of the density", "program": "our DFT code", "known_error": "In our tests on over 100 crystals, our DFT code's and VASP's mean charges of an element differed by 0.01 e in the median, and by about 0.3 e at most, in perchlorates, where our DFT code's match a calculation with all the electrons."}, "notes": ["Sites are numbered by element in the order of the structure's list, and are given only where an element's atoms differ by 0.05 e or more.", "A Bader charge is not an oxidation state: in a salt it's usually smaller, and in an alloy it also counts how the atoms share the space.", "Our own script averages the atoms' charges, and gives any maximum of the density on a bond between two like atoms of a non-metal or metalloid to those atoms.", "The values leave out spin–orbit coupling.", "The remaining notes are on the crystal's structure and ground state.", "The magnetic orders were compared without spin–orbit coupling, which is strong on Os, and can change which is lowest.", "r²SCAN can choose the wrong magnetic order, or give one to a crystal that really has none."], "caution": "The crystal's structure or ground state is in some doubt; see the notes after the results.", "structure": {"cell": {"a": 6.572, "b": 11.328, "c": 6.14, "beta": 111.2}, "sites": [["Rb", "4g", 0, 0.1669, 0], ["K", "2c", 0, 0, 0.5], ["K", "4h", 0, 0.3381, 0.5], ["Os", "2b", 0, 0.5, 0], ["O", "4i", 0.3292, 0, 0.1847], ["O", "8j", 0.1842, 0.3797, 0.1982]], "relaxed_in": "r²SCAN", "starting_structure": "a calculated one from the Alexandria database"}, "values": {"mean_charges_e": {"Rb": 0.84, "K": 0.83, "Os": 2.72, "O": -1.15}, "charges_of_unlike_sites_e": {"O1": -1.11, "O2": -1.17}, "mean_basin_volumes_Å3": {"Rb": 24.2, "K": 20.3, "Os": 9.8, "O": 15.7}}, "ground_state": {"method": "r²SCAN", "program": "our DFT code", "energy_above_hull_meV_per_atom": 12, "magnetic_order": "antiferromagnetic"}, "notes_on_the_results": {"notes": ["The remaining notes are on the crystal's structure and ground state.", "Without a U, the gap in r²SCAN of a compound with moments on an open d shell can be several times too narrow."]}, "run_times": {"this_property": ["Our DFT code, r²SCAN single point with Bader charges (24 atoms, 256 k-points, spin-polarised): 78 s on 16 vCPUs (AMD EPYC)."]}}